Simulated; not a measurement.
{"formula": "PrMg3", "space_group": "Fm-3m", "property": "phonon-limited electrical resistivity", "method": {"name": "Harmonic phonons and their coupling to the electrons by linear response in r²SCAN, without spin–orbit coupling, and then the Boltzmann equation, whose result our own script scales to the converged plasma energy", "program": "our DFT code", "known_error": "In our tests it gave 0.35 to 1.6 times the measured resistivities of 37 compounds, and typically 0.85 times, but no crystal in those tests has 4f moments."}, "notes": ["The mesh of phonons stands for a supercell 13 Å wide. The electrons' smearing of 0.4 eV, with which the phonons were calculated, can hide a weak charge-density wave. For the sums over the Fermi surface, the phonons and their coupling were interpolated onto a much denser mesh.", "The wire is a square one along an edge of the cubic cell, whose walls scatter every electron diffusely. Wires in other directions may differ: in our two tests on cubic metals, they gave up to 7% more in NiAl, and about twice as much in ReO₃.", "The 4f moments of Pr, which would scatter the carriers too, are left out.", "In our tests on 20 superconductors, λ in r²SCAN was typically 1.5 times the value inferred from experiment.", "The remaining notes are on the crystal's structure and ground state.", "Pr is calculated as trivalent, with its 4f electrons held in the core, so their moment and levels are left out. Its PAW file is pslibrary's, regenerated with an added f projector that was set by agreement with VASP."], "caution": "Some of these results are doubtful; see the notes after them.", "structure": {"cell": {"a": 7.433}, "sites": [["Pr", "4a", 0, 0, 0], ["Mg", "4b", 0.5, 0.5, 0.5], ["Mg", "8c", 0.25, 0.25, 0.25]], "relaxed_in": "r²SCAN", "starting_structure": "a measured one from the Crystallography Open Database"}, "values": {"resistivity_300K_microohm_cm": 20, "resistivity_rise_300K_percent_per_K": 0.36, "resistivity_77K_microohm_cm": 3.7, "resistivity_of_8nm_wire_along_best_of_three_axes_300K_microohm_cm": 38, "current_weighted_mean_free_path_300K_nm": 8.6, "drude_lifetime_300K_fs": 13, "electronic_thermal_conductivity_by_wiedemann_franz_300K_W_per_m_K": 36, "plasma_energy_eV": 4.3, "root_mean_square_fermi_speed_1e6_m_per_s": 0.64, "states_of_both_spins_at_fermi_level_per_eV_per_atom": 0.45, "electron_phonon_coupling_lambda": 0.31, "transport_electron_phonon_coupling": 0.33, "phonon_energy_below_which_half_of_the_transport_coupling_lies_meV": 9.0, "phonon_energy_below_which_half_of_the_resistivity_at_77K_lies_meV": 8.4}, "ground_state": {"method": "r²SCAN", "program": "our DFT code", "energy_above_hull_meV_per_atom": 0, "magnetic_order_without_4f_moments": "none"}, "notes_on_the_results": {"notes": ["In μΩ cm, the resistivity is 1207 times the transport coupling, λ_tr, over the square of the plasma energy in eV, times 0.97 for how fully 300 K excites the phonons, and times 0.99 for the rest: the current favours the states that scatter least, and the bands change within kT of the Fermi level. The rise with temperature and the value at 77 K are by Ziman's formula, which at 77 K lay 10 to 80% above the full Boltzmann equation in our tests.", "The mean free path isn't scaled to the converged plasma energy, and its convergence with the mesh for the Fermi surface wasn't checked. With an eighth of the points on the mesh for the Fermi surface, the resistivity comes out within 1%, and the wire's differs by under 1%. The full mesh's density of states is within 3% of the converged one. The phonons' own mesh wasn't refined. At q = (0.5, 0.5, 0.5) in the reciprocal axes of the cell that is given, where a distortion would double the primitive cell, the phonons are merely interpolated, so an instability there could be missed.", "The remaining notes are on the crystal's structure and ground state.", "Learned potentials relaxed some other structures of this formula and put them higher, and DFT didn't calculate them, so one may still be lower."]}, "run_times": {"this_property": ["Our DFT code, r²SCAN single point (4 atoms, 5×5×5 k-mesh): 4 s on 4 vCPUs (Intel Xeon).", "Our DFT code, r²SCAN relaxation, 2 runs (4 atoms): 6 s (7×7×7 k-mesh, 3 steps) and 10 s (13×13×13 k-mesh, 2 steps) on 4 vCPUs (Intel Xeon).", "Our DFT code, r²SCAN DFPT electron–phonon coupling with its ground state, Boltzmann resistivity and Eliashberg equations (4 atoms, 432 k-points, 16-point q-mesh, 8,192-point fine k- and q-mesh): 8.5 min on 16 vCPUs (Intel Xeon).", "Together these used 2.3 vCPU-hours."]}}